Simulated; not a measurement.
{"fragment": "AlHI", "formula": "AlHI", "face": "Al₃Ta(110)", "about": "Part of a network of reactions for the thermal atomic layer deposition of Al3Ta on itself. The slab was cut from the crystal at rev-vdW-DF2's lattice (a = 3.846, c = 8.550 Å), and is 8.1 Å thick, with its lowest 57% of atoms held and Al outermost. In rev-vdW-DF2 it had the lowest surface energy of 23 endings of 9 low-index faces that aren't polar, each in its smallest cell, at chemical potentials midway between those of the film's equilibria with its two neighbouring solids. In rev-vdW-DF2's tests of this slab with Cl, CO and an adatom, a finer k-mesh than the energies' moved an energy of adsorption by up to 0.01 eV (0.7%), a wider cell (where the site was the same) by 0.01 eV (0.6%), and more held layers by 0.04 eV (2.3%), where the percentages are of those energies' mean size.", "method": "Plane-wave PAW DFT. rev-vdW-DF2 made the structures and vibrations, from starts that learned potentials proposed, and r²SCAN+rVV10, optB88-vdW and RPBE are single points on those structures. optB88-vdW is close kin to rev-vdW-DF2, so their agreement shows little, and RPBE has no dispersion, so it binds large fragments too weakly. A star marks what is adsorbed. Each fragment is alone in its cell on a clean face, where a film that grows is crowded and rough. Energies are electronic, with no zero-point energy unless they say so. The slab is Al66Ta18, with its lowest 48 atoms held, in a cell of 1.40 nm² by 25 Å, with a dipole correction. Its k-mesh is 2×2 shifted for structures and 3×3 for energies, which are extrapolated from a Gaussian smearing of 0.2 eV. Each energy had a search for lower electronic states. rev-vdW-DF2's also tested for a magnet, and the other methods have spin only where it found one. Free molecules and solids were relaxed in rev-vdW-DF2 too, in cells and meshes of their own, and each method has one cutoff for them and the slab. Atoms count as bonded within 1.22 times the sum of their covalent radii plus 0.1 Å, and hollows of different stacking aren't told apart. Wavenumbers are with the slab held still, so by the reduced mass the stretch of a bond to one of its atoms is too low, by up to about half where that atom is much the lighter.", "search": "The learned potential PET-MAD relaxed 40 starts, which were made by docking it at random sites. It then tried 16 changes to the lowest. Another learned potential relaxed 96 more starts. DFT relaxed 5 of the proposed structures.", "known_errors": ["Against 9 binding energies of H, O and small molecules on Ru, Rh and Ir, derived from measurements, the mean absolute error was 0.33 eV (29% of the mean size) in rev-vdW-DF2, 0.49 (43%) in r²SCAN+rVV10, 0.33 (29%) in optB88-vdW and 0.29 (25%) in RPBE. In rev-vdW-DF2, all of them were too strong. RPBE's error is mostly that of NH₃ and two alkanes, which it binds too weakly or not at all. In rev-vdW-DF2, 7 differences between them of over 0.2 eV (0.61 on average) were 25% off, and 100% had the right sign. So rev-vdW-DF2 missed our pass mark (0.2 eV and 25%, with differences under 50% off and 85% right in sign). Trends between faces are barely tested. No measured case had a halogen, a precursor or a large ligand, or was on Mo or a compound.", "In all 26 whole reactions that were checked against tabulated enthalpies (of metal halides, carbonyls and RuO₄), all four methods put the way from the gaseous precursor to the film too far uphill, by a mean 1.6 to 1.9 eV a molecule (47% to 57% of the mean size). Their spread doesn't show this error, and how it's shared among the steps is unknown.", "A random 75 early fragments were searched again, about three times as hard and from another seed. In rev-vdW-DF2 that found a state over 0.1 eV lower (3% of a mean formation energy) in 6 of them, by at most 0.8 eV. The larger ones among them had had about 50 to 65 starts on PET-MAD, where later ones have 112."], "first_starts_that_became_something_else_on_PET-MAD": {"AlI* + H*": 1, "Al* + H* + I*": 1}, "formation_energy_eV": {"reaction": "Al(solid) + HI(g) → AlHI*", "rev-vdW-DF2": -1.68, "r²SCAN+rVV10": -1.8, "optB88-vdW": -1.79, "RPBE": -1.3, "range": "0.50 eV, 30% of their mean size (0.12 eV without RPBE)", "signs": "agree"}, "in_rev-vdW-DF2": {"bonded": "Al to 3 Al and 1 Ta; H to 1 Al", "bonds_to_the_slab_Å": {"Al1–Al(s)": [2.62, 2.86, 2.98], "Al1–Ta(s)": [2.63], "H2–Al(s)": [1.81]}, "own_bonds_Å": {"Al1–H2": 1.76, "Al1–I3": 2.53}, "bader_charge_e": -0.43, "bader_charges_e": {"Al1": 1.13, "H2": -0.85, "I3": -0.7}, "work_function_eV": {"clean": 4.01, "with_it": 4.3}, "d_band_centre_of_the_bonded_atoms_when_clean_eV": 0.47, "largest_move_of_a_slab_atom_Å": 0.17, "wavenumbers_cm-1": "15 20 83 120 226 390 487 1048 1280", "poses_and_their_eV_above_it_on_the_structures_mesh": [["Al to 3 Al and 1 Ta; H to 1 Al", 0.0], ["Al to 4 Al and 1 Ta; I to 1 Al", 0.02], ["Al to 4 Al and 1 Ta; H to 1 Al; I to 1 Al", 0.06]], "structure_Å": "Al1 0.00 0.00 1.33; H2 -1.11 -1.28 1.79; I3 1.04 0.88 3.47; Ta(s) 0.25 0.24 -1.27; Al(s) 1.62 -1.94 -0.01; Al(s) -1.15 2.39 -0.01; Al(s) -1.19 -2.00 0.12"}, "run_times": ["a search for a fragment's poses with the learned potential PET-MAD (87 atoms): 211 s on 16 vCPUs (AMD EPYC).", "relaxations with a learned potential, and not DFT (87 atoms): 16 s on one shared H100.", "rev-vdW-DF2 relaxation of a slab, 6 runs (84 to 87 atoms): 35 to 244 s each on 16 vCPUs (AMD EPYC, Intel Xeon).", "rev-vdW-DF2 single point on a slab, with a search for lower electronic states, 4 runs (84 to 87 atoms): 18 to 436 s each on 16 vCPUs (AMD EPYC, Intel Xeon).", "r²SCAN+rVV10 single point on a slab, with a search for lower electronic states, 2 runs (84 to 87 atoms): 108 to 126 s each on 16 vCPUs (AMD EPYC).", "optB88-vdW single point on a slab, with a search for lower electronic states, 2 runs (84 to 87 atoms): 29 to 43 s each on 16 vCPUs (AMD EPYC).", "RPBE single point on a slab, with a search for lower electronic states, 2 runs (84 to 87 atoms): 28 to 36 s each on 16 vCPUs (AMD EPYC).", "rev-vdW-DF2 force constants of an adsorbate by finite differences in the DFT code (87 atoms): 407 s on 16 vCPUs (Intel Xeon)."]}